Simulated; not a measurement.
{"formula": "Sc3FeC3", "space_group": "Cmcm", "property": "plasma frequency and Fermi velocity", "method": {"name": "r²SCAN", "program": "The DFT code and BoltzTraP2 26.3.1", "known_error": "In our tests on 28 metals, its plasma frequencies missed the measured ones by 13% in the median and were mostly too high, most of all in the magnets Fe and FeSn, at 1.7 and 2.6 times the measured."}, "notes": ["BoltzTraP2 interpolated the bands from 200 irreducible k-points. The sums over the Fermi surface are at 300 K, without spin–orbit coupling. The plasma frequency is Drude's, unscreened. All electrons are taken to have one mean free path λ, which isn't calculated. Correlations that make electrons heavier are left out.", "These are the figures of the magnetic order that is given, and can change much with that order.", "The remaining notes are on the crystal's structure and ground state.", "r²SCAN puts the magnetic metals Cr, Fe and Co too low in energy beside many of their compounds, so one that has been made can seem unstable, most of all where that element is among its competing phases.", "r²SCAN can give a metal moments that are too large, or that the real one lacks, and can choose the wrong order."], "structure": {"cell": {"a": 8.09, "b": 9.619, "c": 4.694}, "sites": [["Sc", "4c", 0, 0.1084, 0.25], ["Sc", "8g", 0.2195, 0.3794, 0.25], ["Fe", "4c", 0, 0.693, 0.25], ["C", "4c", 0, 0.8792, 0.25], ["C", "8g", 0.2092, 0.6254, 0.25]], "relaxed_in": "r²SCAN", "starting_structure": "a calculated one from the Alexandria database"}, "values": {"plasma_frequency_eV": 2.25, "rms_fermi_velocity_1e5_m_per_s": 2.57, "resistivity_times_mean_free_path_1e-16_ohm_m2": 27.1, "lowest_plasma_frequency_eV": 1.56, "highest_plasma_frequency_eV": 2.65, "resistivity_times_mean_free_path_along_best_axis_1e-16_ohm_m2": 19.2, "resistivity_times_mean_free_path_along_worst_axis_1e-16_ohm_m2": 51.9}, "ground_state": {"method": "r²SCAN", "program": "dft", "energy_above_hull_meV_per_atom": 53, "magnetic_order": "antiferromagnetic"}, "notes_on_the_results": {"notes": ["The plasma frequency is 2.65 eV along a, 2.40 along c and 1.56 along b, with a root mean square of 2.25. On their own k-mesh, these sums have 0.38 states per eV and atom at the Fermi level.", "The resistivity times λ is 19.2 × 10⁻¹⁶ Ω m² along a, 25.3 along c and 51.9 along b, with a harmonic mean of 27.1."]}, "run_times": {"this_property": ["r²SCAN single point with band energies, 3 runs (14 atoms, 512 k-points, spin-polarised): from 38 s (bands at 80 k-points) to 73 s (bands at 320 k-points) on 16 vCPUs (AMD EPYC), summing to 2.6 min.", "BoltzTraP2, band interpolation and Boltzmann transport, 2 runs (14 atoms, 12 bands): 5 s (80 irreducible k-points) and 5 s (200 irreducible k-points) on 4 vCPUs (AMD EPYC).", "Together these used 43 vCPU-minutes."]}}